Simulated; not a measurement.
{"formula": "Bi3(TeO6)(BO3)", "space_group": "P6_3", "property": "refractive index and optical absorption", "method": {"name": "r²SCAN by independent particles, moved to HSE06's gap, without excitons, local fields, phonons or spin–orbit coupling", "program": "dft", "known_error": "In our tests on 54 crystals with direct gaps over 1.2 eV, it missed the refractive index measured below the gap by 3% on average, while Abbe numbers were about a quarter too high, and absorption near the edge was often only half the measured."}, "notes": ["If p, d or f levels of Bi and Te form a band edge, spin–orbit coupling mixes them, which can shrink the spread between polarisations.", "The onsets share the error of HSE06's gap. In our tests on 56 compounds of Tl, Pb or Bi, HSE06 without spin–orbit coupling missed the measured gap by 0.5 eV on average, and was usually too wide.", "Coordinates of k are in the reciprocal axes of the conventional cell.", "The remaining notes are on the crystal's structure and ground state.", "With spin–orbit coupling a gap in r²SCAN is usually too narrow, so it needn't be nearer the real one than the gap without."], "caution": "Some of these results are doubtful; see the notes after them.", "values": {"refractive_index_at_long_wavelengths": 2.14, "electronic_permittivity": 4.59, "refractive_index_at_589_nm": 2.21, "refractive_index_at_589_nm_by_polarisation": {"across c": 2.2, "along c": 2.22}, "birefringence_at_long_wavelengths": 0.01, "birefringence_at_589_nm": 0.016, "abbe_number": 23, "onset_of_direct_absorption_at_1_per_μm_eV": 4.16, "onset_above_band_gap_eV": 0.14, "onset_of_direct_absorption_at_10_per_μm_eV": 4.5, "direct_absorption_at_589_nm_per_μm": 0, "efficiency_of_an_ideal_solar_cell_0.5_μm_thick_by_direct_absorption_percent": 0.0}, "structure": {"cell": {"a": 8.798, "c": 5.87}, "sites": [["Bi", "6c", 0.0491, 0.3466, 0], ["B", "2a", 0, 0, 0.1851], ["Te", "2b", "1/3", "2/3", 0.5275], ["O", "6c", 0.079, 0.1799, 0.6798], ["O", "6c", 0.1249, 0.5842, 0.7161], ["O", "6c", 0.2141, 0.7538, 0.3395]], "relaxed_in": "r²SCAN", "starting_structure": "a measured one from the Crystallography Open Database"}, "ground_state": {"method": "r²SCAN", "program": "dft", "energy_above_hull_meV_per_atom": 0, "magnetic_order": "none"}, "notes_on_the_results": {"notes": ["Every transition is moved up by 0.71 eV, which makes the least direct gap 4.14 eV, as in HSE06. The band gap in HSE06 is 4.03 eV, and without phonons nothing is absorbed between the two.", "The transition across r²SCAN's least direct gap, at a point near k = (0, 0, 0.1), is allowed: its Kane energy 2|p|²/m is 1.34 eV, as a mean over polarisations (2.0 across c and 0.00 along c).", "Some polarisation reaches 1 per μm at 4.15 eV, and at 4.45 eV all of them do, a spread of 0.30 eV. By axis, it is first reached at 4.15 eV across c and 4.45 eV along c.", "Up to 11 eV, the mean ε₂, smoothed, has peaks of 3.6 at 4.7 eV, 6.6 at 6.2 eV and 6.6 at 7.9 eV.", "Spin–orbit coupling, which is left out, narrows the least direct gap by 0.49 eV, and may move the onsets by as much.", "The remaining notes are on the crystal's structure and ground state.", "Without spin–orbit coupling, a wide gap in r²SCAN of an oxide of Bi is typically within about 10% of the measured edge of absorption."]}, "run_times": {"this_property": ["HSE06 single point with band energies (28 atoms, 36 k-points, bands at 4 k-points): 70 s on 16 vCPUs (AMD EPYC).", "r²SCAN single point with independent-particle optics, 2 runs (28 atoms, 80 k-points): 51 s (1 k-point for the optics, 44 empty bands) and 16 min (84 empty bands) on 4 vCPUs (AMD EPYC).", "Together these used 86 vCPU-minutes."]}}